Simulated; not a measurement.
{"formula": "Rb2K2HgP2", "space_group": "R-3m", "property": "refractive index and optical absorption", "method": {"name": "r²SCAN+rVV10 by independent particles, moved to HSE06's gap, without excitons, local fields, phonons or spin–orbit coupling", "program": "dft", "known_error": "In our tests on 54 crystals with direct gaps over 1.2 eV, it missed the refractive index measured below the gap by 3% on average, while Abbe numbers were about a quarter too high, and absorption near the edge was often only half the measured."}, "notes": ["If p, d or f levels of Hg form a band edge, spin–orbit coupling mixes them, which can brighten a weak or forbidden transition, though not one that parity forbids, and can shrink the spread between polarisations.", "The onsets share the error of HSE06's gap. In our tests on 150 semiconductors to which it gave 1 to 4 eV, HSE06 missed the measured gap by 0.3 eV on average, and was up to about 1 eV too narrow in ionic ones.", "The remaining notes are on the crystal's structure and ground state.", "Without spin–orbit coupling, a narrow gap in r²SCAN+rVV10 of a compound of Sb, Te, Hg or Tl can be too wide as well as too narrow."], "caution": "Some of these results are doubtful; see the notes after them.", "structure": {"cell": {"a": 5.681, "c": 27.917}, "sites": [["Rb", "6c", 0, 0, 0.2065], ["K", "6c", 0, 0, 0.3862], ["Hg", "3a", 0, 0, 0], ["P", "6c", 0, 0, 0.0854]], "relaxed_in": "r²SCAN+rVV10", "starting_structure": "a calculated one, made by putting other elements into a structure from the Materials Project or the Crystallography Open Database and relaxing it with the learned potential PET-OMat"}, "values": {"refractive_index_at_long_wavelengths": 2.28, "electronic_permittivity": 5.18, "refractive_index_at_589_nm": 2.76, "refractive_index_at_589_nm_by_polarisation": {"across c": 2.3, "along c": 3.5}, "birefringence_at_long_wavelengths": 0.663, "birefringence_at_589_nm": 1.199, "abbe_number": null, "onset_of_direct_absorption_at_1_per_μm_eV": 2.22, "onset_above_band_gap_eV": 0.7, "onset_of_direct_absorption_at_10_per_μm_eV": 2.51, "direct_absorption_at_589_nm_per_μm": 0.63, "efficiency_of_an_ideal_solar_cell_0.5_μm_thick_by_direct_absorption_percent": 14.1}, "ground_state": {"method": "r²SCAN+rVV10", "program": "dft", "energy_above_hull_meV_per_atom": 2, "magnetic_order": "none"}, "notes_on_the_results": {"notes": ["Every transition is moved up by 0.43 eV, which makes the least direct gap 1.64 eV, as in HSE06. The band gap in HSE06 is 1.52 eV, and without phonons nothing is absorbed between the two.", "The transition across r²SCAN+rVV10's least direct gap, at Γ, is forbidden or nearly so: its Kane energy 2|p|²/m is under 0.01 eV. The first transition at that point whose mean Kane energy is 1 eV or more lies 0.83 eV higher.", "Direct absorption that is under 1 per μm, but can still matter in a thick piece, begins at the least direct gap of 1.64 eV.", "Some polarisation reaches 1 per μm at 2.14 eV, and at 2.43 eV all of them do, a spread of 0.29 eV. By axis, it is first reached at 2.14 eV across c and 2.43 eV along c.", "Up to 9 eV, the mean ε₂, smoothed by 0.1 eV, has peaks of 7.4 at 2.7 eV, 8.5 at 4.8 eV and 4.1 at 6.1 eV.", "Light of 589 nm lies above the direct gap, so the index there is the real part of a complex one, which we haven't tested and which can change fast with the wavelength. The mean index rises by 1.3660 from 656 to 486 nm, for an Abbe number of 1.3, which doesn't count, since the crystal absorbs at or near those wavelengths.", "Sunlight (AM1.5G) offers 28.4 mA/cm² above the band gap of 1.52 eV, of which a film 500 nm thick on a mirror, with no reflection at its front, absorbs 12.8 by direct transitions. With only the radiative loss of a perfect absorber with that gap, a film's efficiency would be 14.1%."]}, "run_times": {"this_property": ["HSE06 single point with band energies (7 atoms, 64 k-points, bands at 2 k-points): 26 s on 16 vCPUs (Intel Xeon).", "r²SCAN+rVV10 single point with independent-particle optics (7 atoms, 64 k-points, 78 bands, k·p interpolation between the k-points): 19 s on 4 vCPUs (AMD EPYC).", "r²SCAN+rVV10 single point with independent-particle optics (7 atoms, 64 k-points, 1 k-point for the optics, 13 empty bands): 14 s on 4 vCPUs (AMD EPYC).", "Together these used 9.1 vCPU-minutes."]}}